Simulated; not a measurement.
{"formula": "K2PdH4", "space_group": "I4/mmm", "property": "band gap", "method": {"name": "HSE06, without phonons or spin–orbit coupling, but for the values that name the coupling", "program": "dft", "known_error": "In our tests on nine compounds of Pd, Pt or Ir without moments, none an oxide, fluoride or chloride, HSE06 missed the measured gap by 0.3 eV on average, either way."}, "notes": ["Coordinates of k are in the reciprocal axes of the conventional cell."], "values": {"band_gap_eV": 3.91, "gap_type": "direct", "valence_top_at": "zone-boundary point k = (0, 0, 1)", "conduction_bottom_at": "zone-boundary point k = (0, 0, 1)", "least_direct_gap_eV": 3.91, "band_gap_with_spin_orbit_eV": 3.87}, "structure": {"cell": {"a": 5.833, "c": 7.614}, "sites": [["K", "4d", 0, 0.5, 0.25], ["Pd", "2a", 0, 0, 0], ["H", "8h", 0.1996, 0.1996, 0]], "relaxed_in": "r²SCAN", "starting_structure": "a calculated one from the Materials Project"}, "ground_state": {"method": "r²SCAN", "program": "dft", "energy_above_hull_meV_per_atom": 0, "band_gap_eV": 3.04, "magnetic_order": "none"}, "notes_on_the_results": {"notes": ["The gap with spin–orbit coupling is HSE06's, less the 0.04 eV that the coupling takes from the gap in r²SCAN on this structure."]}, "run_times": {"this_property": ["HSE06 single point with band energies (7 atoms, 75 k-points, bands at 6 k-points): 9 s on 16 vCPUs (AMD EPYC).", "r²SCAN+SOC single point with band energies (7 atoms, 75 k-points, with a search for the band edges over many further k-points): 9 s on 16 vCPUs (AMD EPYC).", "Together these used 4.8 vCPU-minutes.", "Of these, the runs added for a study of the band edges with spin–orbit coupling (methods run: r²SCAN+SOC) used 2.4 vCPU-minutes.", "A calculation may also rest on runs that weren't added for it."]}}